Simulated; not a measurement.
{"material": "Ba(110) on KCl(001) (rock salt structure)", "family": "metal films on oxides and halides", "design": {"metal": "Ba(110)", "substrate": "KCl(001)"}, "interface": "Ba(110) on KCl(001) (rock salt structure)", "metal_structure": "bcc", "model": "A clean film on a clean face, at 0 K. It is strained to a common cell with at least six of its atoms to a layer, and never to a smaller one or a multiple of that, even where the two lattices match, so it usually meets the face at many different sites. The work of adhesion is the work to part them, or twice the metal's surface energy if that is less. The contact angle follows from it by the Young–Dupré equation.", "method": "r²SCAN+rVV10 with PAW at 450 eV, in the DFT code. The learned potential PET-MAD searched for the face's reconstruction and the film's placing, and DFT relaxed the lowest that it found, with the ceramic's lower half held and the film's outer layers rigid. There is no dipole correction. Each material's crystal and surface energy, and an insulator's band edges, were calculated once beforehand, and aren't among this design's timed runs.", "check_against_measurements": {"summary": "The work of adhesion was compared with published wetting, mostly read at second hand (Harding 1970, Ogino 1973, Li 1992, Gladkikh 2015, and others). Nearly all is of liquid drops, whose works were divided by 0.78, the median ratio of the liquids' measured tensions to the calculated surface energies. On 46 pairs, changes were 0.73 J/m² off, against 0.84 for predicting none, but changes of substrate alone were no better than predicting none, and Fe, Co and Ni on silica came out about 1 J/m² too low. So the least change is supported only for a change of metal. A single contact angle, fitted to all pairs, does better, at 0.60. Pairs that reacted in the laboratory were left out, though some are allowed here, such as Ti on MgO. The angle was not scored, and the height and the barrier are unchecked. Three pairs that were found later, on Y₂O₃ and BaTiO₃, were missed by 0.4 to 0.6 J/m², and leave those figures nearly as they are. Only 16 of the listed crystals were compared, so the rest are unchecked, as are films of Sb, Bi and compounds.", "properties": {"work of adhesion": {"bar": "missed, with an error in a change of 0.73 J/m² where at most 0.45 was allowed, and 73% of signs right where 80% were needed", "least_change_taken_as_resolved": "0.8 J/m²"}}, "failed": {"a work of adhesion's change between two substrates": "an error in a change of 0.68 J/m², against a bar of 0.45 and 0.60 for predicting no change"}}, "warnings": ["A barrier below about 1 eV may be no barrier at all, since r²SCAN's Fermi level stops near its own conduction edge, which lies up to 0.8 eV below HSE06's."], "work_of_adhesion_J_per_m2": 0.24, "work_to_part_J_per_m2": 0.24, "work_to_part_before_sides_relax_J_per_m2": 0.33, "work_to_part_by_PET_MAD_J_per_m2": 0.13, "given_back_as_sides_relax_J_per_m2": {"film": 0.07, "ceramic": 0.02}, "contact_angle_degrees": 114, "metal_surface_energy_J_per_m2": 0.4, "ceramic_surface_energy_mean_of_both_faces_J_per_m2": 0.21, "first_layer_above_highest_ceramic_atom_angstrom": 3.41, "first_layer_to_nearest_ceramic_atom": {"Ba–K": {"least_angstrom": 4.09, "mean_angstrom": 4.2, "film_atoms": 8, "film_atoms_near_the_least": 7, "near_means_within_angstrom": 0.35}, "Ba–Cl": {"least_angstrom": 3.32, "mean_angstrom": 3.66, "film_atoms": 8, "film_atoms_near_the_least": 7, "near_means_within_angstrom": 0.35}}, "in_the_top_angstrom_of_a_cell_of_the_bare_face": "1 Cl and 1 K", "area_angstrom2": 136.1, "film_principal_strains": [0.023, -0.0628], "angle_as_laid_between_film_shortest_in_plane_bond_and_face_shortest_repeat_degrees": 0.0, "k_mesh": [6, 1, 1], "electron_barrier_with_HSE06_edges_eV": 0.63, "ceramic_HSE06_gap_on_its_mesh_eV": 6.6, "barrier_range_over_the_middle_atoms_eV": 0.17, "barrier_definition": "The bulk's HSE06 conduction edge, lined up on the electrostatic potential at the slab's middle atoms, less the slab's r²SCAN+rVV10 Fermi level. The range is the span of those atoms' line-ups. That span is between single sites of a thin, relaxed slab, and isn't the mean's error. In 173 test designs the innermost atoms alone moved the mean by at most about 0.25 eV.", "bulk_HSE06_and_r2SCAN_edges_seconds_on_16_CPUs": 6, "structure_relaxed_by_PET_MAD": {"cell_angstrom": [[4.409, 0.0, 0.0], [0.0, 30.862, 0.0], [0.0, 0.0, 31.492]], "elements": ["K", "K", "K", "K", "K", "K", "K", "Cl", "Cl", "Cl", "Cl", "Cl", "Cl", "Cl", "K", "K", "K", "K", "K", "K", "K", "Cl", "Cl", "Cl", "Cl", "Cl", "Cl", "Cl", "K", "K", "K", "K", "K", "K", "K", "Cl", "Cl", "Cl", "Cl", "Cl", "Cl", "Cl", "Ba", "Ba", "Ba", "Ba", "Ba", "Ba", "Ba", "Ba", "Ba", "Ba", "Ba", "Ba", "Ba", "Ba", "Ba", "Ba", "Ba", "Ba", "Ba", "Ba", "Ba", "Ba", "Ba", "Ba", "Ba", "Ba", "Ba", "Ba", "Ba", "Ba", "Ba", "Ba"], "positions_angstrom": [[2.206, 2.204, 5.518], [2.206, 6.613, 5.518], [2.206, 11.022, 5.518], [2.206, 15.431, 5.518], [2.206, 19.84, 5.518], [2.206, 24.249, 5.518], [2.206, 28.658, 5.518], [0.0, 0.0, 5.5], [0.0, 4.409, 5.5], [0.0, 8.818, 5.5], [0.0, 13.227, 5.5], [0.0, 17.636, 5.5], [0.0, 22.045, 5.5], [0.0, 26.454, 5.5], [0.0, 0.0, 8.635], [0.0, 4.409, 8.635], [0.0, 8.818, 8.635], [0.0, 13.227, 8.635], [0.0, 17.636, 8.635], [0.0, 22.045, 8.635], [0.0, 26.454, 8.635], [2.204, 2.204, 8.635], [2.204, 6.613, 8.635], [2.204, 11.022, 8.635], [2.204, 15.431, 8.635], [2.204, 19.84, 8.635], [2.204, 24.249, 8.635], [2.204, 28.658, 8.635], [2.166, 2.094, 11.69], [2.193, 6.585, 11.786], [2.175, 11.107, 11.694], [2.19, 15.507, 11.652], [2.247, 19.867, 11.706], [2.119, 24.173, 11.685], [2.229, 28.553, 11.649], [0.055, -0.139, 11.973], [-0.077, 4.265, 11.948], [0.011, 8.924, 11.968], [-0.076, 13.323, 11.975], [0.068, 17.68, 11.951], [-0.03, 22.022, 11.869], [-0.082, 26.361, 11.972], [3.457, 44.62, 15.165], [4.585, 40.702, 15.193], [6.44, 37.297, 16.098], [3.918, 33.888, 15.294], [5.038, 30.037, 15.176], [7.3, 26.068, 15.223], [4.324, 21.962, 15.172], [5.475, 48.639, 15.175], [4.433, 46.831, 18.798], [6.145, 42.961, 18.73], [3.543, 39.224, 19.061], [5.012, 35.308, 19.068], [6.744, 31.577, 18.768], [4.053, 27.734, 18.813], [5.727, 23.846, 18.746], [2.784, 19.88, 18.717], [3.123, 44.996, 22.45], [4.776, 41.138, 22.45], [6.429, 37.28, 22.45], [3.674, 33.422, 22.45], [5.327, 29.565, 22.45], [6.98, 25.707, 22.45], [4.225, 21.849, 22.45], [5.878, 48.854, 22.45], [4.5, 46.925, 25.992], [6.154, 43.067, 25.992], [3.398, 39.209, 25.992], [5.052, 35.351, 25.992], [6.705, 31.494, 25.992], [3.949, 27.636, 25.992], [5.603, 23.778, 25.992], [2.847, 19.92, 25.992]]}, "structure_relaxed_by_DFT": {"cell_angstrom": [[4.409, 0.0, 0.0], [0.0, 30.862, 0.0], [0.0, 0.0, 31.492]], "elements": ["K", "K", "K", "K", "K", "K", "K", "Cl", "Cl", "Cl", "Cl", "Cl", "Cl", "Cl", "K", "K", "K", "K", "K", "K", "K", "Cl", "Cl", "Cl", "Cl", "Cl", "Cl", "Cl", "K", "K", "K", "K", "K", "K", "K", "Cl", "Cl", "Cl", "Cl", "Cl", "Cl", "Cl", "Ba", "Ba", "Ba", "Ba", "Ba", "Ba", "Ba", "Ba", "Ba", "Ba", "Ba", "Ba", "Ba", "Ba", "Ba", "Ba", "Ba", "Ba", "Ba", "Ba", "Ba", "Ba", "Ba", "Ba", "Ba", "Ba", "Ba", "Ba", "Ba", "Ba", "Ba", "Ba"], "positions_angstrom": [[2.206, 2.204, 5.518], [2.206, 6.613, 5.518], [2.206, 11.022, 5.518], [2.206, 15.431, 5.518], [2.206, 19.84, 5.518], [2.206, 24.249, 5.518], [2.206, 28.658, 5.518], [0.0, 0.0, 5.5], [0.0, 4.409, 5.5], [0.0, 8.818, 5.5], [0.0, 13.227, 5.5], [0.0, 17.636, 5.5], [0.0, 22.045, 5.5], [0.0, 26.454, 5.5], [0.0, 0.0, 8.635], [0.0, 4.409, 8.635], [0.0, 8.818, 8.635], [0.0, 13.227, 8.635], [0.0, 17.636, 8.635], [0.0, 22.045, 8.635], [0.0, 26.454, 8.635], [2.204, 2.204, 8.635], [2.204, 6.613, 8.635], [2.204, 11.022, 8.635], [2.204, 15.431, 8.635], [2.204, 19.84, 8.635], [2.204, 24.249, 8.635], [2.204, 28.658, 8.635], [2.164, 2.045, 11.695], [2.182, 6.563, 11.852], [2.164, 11.126, 11.695], [2.176, 15.516, 11.684], [2.243, 19.863, 11.719], [2.112, 24.17, 11.7], [2.19, 28.512, 11.666], [0.022, -0.181, 11.87], [-0.066, 4.216, 11.86], [-0.007, 8.937, 11.855], [-0.087, 13.337, 11.866], [0.062, 17.697, 11.855], [-0.031, 22.015, 11.797], [-0.11, 26.332, 11.851], [3.574, 44.641, 15.123], [4.538, 40.641, 15.101], [6.411, 37.293, 16.177], [3.984, 33.958, 15.206], [5.034, 30.046, 15.127], [7.398, 26.071, 15.227], [4.326, 21.978, 15.118], [5.334, 48.674, 15.14], [4.464, 46.816, 18.81], [6.173, 42.936, 18.677], [3.548, 39.235, 19.096], [4.964, 35.317, 19.113], [6.751, 31.618, 18.726], [4.102, 27.765, 18.818], [5.744, 23.857, 18.733], [2.79, 19.874, 18.676], [3.128, 45.001, 22.457], [4.781, 41.144, 22.457], [6.434, 37.286, 22.457], [3.679, 33.428, 22.457], [5.332, 29.57, 22.457], [6.986, 25.712, 22.457], [4.23, 21.854, 22.457], [5.883, 48.859, 22.457], [4.506, 46.93, 25.999], [6.159, 43.072, 25.999], [3.403, 39.215, 25.999], [5.057, 35.357, 25.999], [6.71, 31.499, 25.999], [3.954, 27.641, 25.999], [5.608, 23.783, 25.999], [2.852, 19.926, 25.999]]}, "run_times": ["search of a film's placings with PET-MAD (74 atoms): 63 s on 16 vCPUs (AMD EPYC).", "r²SCAN+rVV10 relaxation of a slab, 5 runs (32 to 74 atoms): 35 to 143 s each on 16 vCPUs (AMD EPYC, Intel Xeon).", "r²SCAN+rVV10 levels of a slab (74 atoms): 45 s on 16 vCPUs (AMD EPYC)."]}